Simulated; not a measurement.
{"formula": "SbB2O4F", "space_group": "P3_2", "property": "Seebeck coefficient against doping and temperature", "of": {"carriers": "electrons"}, "method": {"name": "Boltzmann equation at a constant relaxation time, on r²SCAN's bands with spin–orbit coupling", "program": "The DFT code and BoltzTraP2 26.3.1", "known_error": "In our only tests with gaps over 1 eV in r²SCAN, on three oxides and TiCoSb, whose gaps reach 2.2 eV, it fell short of all 14 measured coefficients, typically by a third."}, "notes": ["BoltzTraP2 interpolated the bands from 138 k-points that symmetry leaves distinct, and misses further points near the edges by about 1 meV.", "Each mass is that of one parabolic band with as many electrons and the same conductivity or Seebeck coefficient.", "The values without an axis are for grains of all orientations side by side.", "While one sign of carrier conducts, the coefficient depends on how the relaxation time changes with energy, and not on its length. The second set of values has scattering in proportion to the density of states, which in doped crystals missed measurements by more, nearly always falling short, and sometimes had the wrong sign.", "The highest power factor is sought among the dopings of 10¹⁷ to 10²¹ per cm³ that give the coefficient the carriers' own sign, and leave the Fermi level within 0.5 eV of the gap.", "Doping only moves the Fermi level in the static crystal's bands, which is crude at 10²¹ per cm³. Phonon drag and polarons are left out, and whether the crystal can be so doped or so heated isn't calculated.", "The remaining notes are on the crystal's structure and ground state.", "The gap in r²SCAN is typically 20 to 30% too narrow, by our tests.", "With spin–orbit coupling a gap in r²SCAN is usually too narrow, so it needn't be nearer the real one than the gap without."], "values": {"net_doping_per_cm3": [1e+18, 1e+19, 1e+20, 1e+21], "seebeck_coefficient_microvolt_per_K": {"300 K": [-668, -470, -274, -99], "600 K": [-742, -544, -346, -152], "900 K": [-780, -581, -383, -186]}, "seebeck_coefficient_with_scattering_by_density_of_states_microvolt_per_K": {"300 K": [-603, -405, -211, -42], "600 K": [-702, -504, -307, -125], "900 K": [-763, -564, -367, -181]}, "seebeck_coefficient_by_axis_microvolt_per_K": {"a": {"300 K": [-663, -465, -270, -96], "600 K": [-735, -537, -339, -143], "900 K": [-764, -566, -368, -167]}, "c": {"300 K": [-675, -477, -281, -104], "600 K": [-753, -554, -356, -164], "900 K": [-799, -601, -403, -209]}}, "conductivity_over_relaxation_time_1e18_per_ohm_m_s": {"300 K": [0.0095, 0.095, 0.91, 6.5], "600 K": [0.0054, 0.053, 0.52, 4.3], "900 K": [0.0038, 0.038, 0.38, 3.3]}, "conductivity_over_relaxation_time_by_axis_1e18_per_ohm_m_s": {"a": {"300 K": [0.0088, 0.087, 0.84, 5.7], "600 K": [0.0047, 0.047, 0.46, 3.7], "900 K": [0.0032, 0.032, 0.31, 2.7]}, "c": {"300 K": [0.011, 0.11, 1.1, 7.9], "600 K": [0.0066, 0.066, 0.65, 5.5], "900 K": [0.005, 0.05, 0.5, 4.5]}}, "fermi_level_above_the_conduction_band_bottom_eV": {"300 K": [-0.14, -0.08, -0.02, 0.06], "600 K": [-0.35, -0.23, -0.11, 0.02], "900 K": [-0.58, -0.4, -0.22, -0.03]}, "conductivity_mass_in_electron_masses": {"300 K": [3.0, 3.0, 3.1, 4.4], "600 K": [5.3, 5.3, 5.4, 6.6], "900 K": [7.4, 7.4, 7.5, 8.6]}, "seebeck_mass_in_electron_masses": {"300 K": [3.9, 3.9, 3.8, 3.6], "600 K": [3.4, 3.4, 3.4, 3.1], "900 K": [3.1, 3.1, 3.0, 2.8]}, "highest_power_factor_over_relaxation_time_1e10_W_per_m_K2_s": {"300 K": 8.7, "600 K": 11, "900 K": 11}, "doping_at_that_power_factor_per_cm3": {"300 K": 3e+20, "600 K": 6e+20, "900 K": 9e+20}, "seebeck_coefficient_at_that_power_factor_microvolt_per_K": {"300 K": -176, "600 K": -190, "900 K": -193}, "gap_of_these_bands_eV": 4.68}, "structure": {"cell": {"a": 6.771, "c": 6.382}, "sites": [["Sb", "3a", 0.0338, 0.2754, 0], ["B", "3a", 0.0331, 0.3039, 0.4401], ["B", "3a", 0.5434, 0.3077, 0.993], ["O", "3a", 0.0711, 0.9003, 0.6349], ["O", "3a", 0.3132, 0.1435, 0.9247], ["O", "3a", 0.4546, 0.0521, 0.6129], ["O", "3a", 0.5547, 0.2884, 0.2202], ["F", "3a", 0.2252, 0.4737, 0.5441]], "relaxed_in": "r²SCAN", "starting_structure": "a guess, made by putting other elements into another crystal's structure, and relaxing or resizing it with learned potentials"}, "ground_state": {"method": "r²SCAN", "program": "dft", "energy_above_hull_meV_per_atom": 8, "magnetic_order": "none"}, "notes_on_the_results": {"notes": ["The bands have a gap of 4.68 eV, against a gap of 4.82 eV without spin–orbit coupling.", "Within 0.3 eV of their bottom, the conduction bands have minima at a point near k = (0.42, −0.33, 0.32) (6 valleys, in one spin–orbit branch) and at a point near k = (0.22, 0.18, 0.47) (6 valleys, in one spin–orbit branch, 0.24 eV higher). Here k is in the reciprocal axes of the conventional cell. Valleys with a barrier of under 15 meV between them count as one. Where the coupling parts the spins, a valley that is named for a point may lie beside it."]}, "run_times": {"this_property": ["r²SCAN+SOC single point with band energies, 3 runs (24 atoms, 4×4×4 k-mesh): from 18 s (bands at 9 k-points) to 95 s (bands at 133 k-points) on 16 vCPUs, summing to 2.4 min.", "BoltzTraP2, band interpolation and Boltzmann transport (24 atoms, 22 bands, 138 irreducible k-points): 6 s on 4 vCPUs (AMD EPYC).", "BoltzTraP2, band interpolation and search for valleys (24 atoms, 22 bands, 138 irreducible k-points): 2 s on 4 vCPUs (AMD EPYC).", "Together these used 38 vCPU-minutes."]}}